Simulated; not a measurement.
{"formula": "Y4Ti3O12", "space_group": "P-1", "property": "electronic permittivity and Born charges", "method": {"name": "HSE06 perturbation theory, with the ions held, on the structure from r²SCAN", "program": "dft", "known_error": "In our tests of HSE06 on 19 crystals without moments, the electronic permittivity was typically 2% from the measured one, and at worst 35% too low."}, "notes": ["The indices and the reflectance, at normal incidence, hold well below the gap and above the vibrations, and the polarisability is by Clausius and Mossotti's relation. A single permittivity is a mean over directions, and the single index and the reflectance follow from the mean electronic permittivity. The principal indices are listed lowest first, and the birefringence is their spread.", "Tensors have x along a and y in the plane of a and b, and a Born tensor is that of the atom at its site's listed position, with a row for each direction of the field. An element's sites are numbered in the structure's order.", "The structure's stability wasn't tested in HSE06.", "The remaining notes are on the crystal's structure and ground state.", "In a wide-gap oxide of Ti, V, Nb, Ta, Mo or W, the gap in r²SCAN is typically 0 to 15% below the measured edge of absorption, by our tests."], "caution": "The crystal's structure or ground state is in some doubt; see the notes after the results.", "values": {"electronic_permittivity": 4.16, "refractive_index": 2.04, "principal_refractive_indices": [1.987, 2.055, 2.078], "birefringence": 0.091, "reflectance_below_the_gap": 0.117, "electronic_polarisability_Å3_per_formula_unit": 29.4, "electronic_permittivity_tensor": [[4.23, -0.07, -0.02], [-0.07, 4.14, -0.17], [-0.02, -0.17, 4.12]], "born_charges_e": [{"site": "Y1", "mean": 3.9, "tensor": [[4.17, 0.51, 0.16], [0.27, 4.36, 0.07], [-0.33, 0.05, 3.17]]}, {"site": "Y2", "mean": 3.95, "tensor": [[4.17, -0.21, -0.05], [0.45, 3.83, -0.27], [-0.41, -0.06, 3.85]]}, {"site": "Y3", "mean": 3.8, "tensor": [[3.54, 0, -0.33], [-0.34, 3.46, -0.07], [0.1, 0.02, 4.41]]}, {"site": "Y4", "mean": 3.97, "tensor": [[4.11, -0.27, 0.23], [-0.08, 4.11, -0.39], [-0.26, -0.23, 3.71]]}, {"site": "Ti1", "mean": 4.4, "tensor": [[4.41, 0.1, 0.02], [-0.13, 4.03, -0.1], [0.13, -0.32, 4.76]]}, {"site": "Ti2", "mean": 4.81, "tensor": [[4.71, -0.36, 0.21], [-0.23, 4.72, -0.55], [0.68, -0.04, 5.01]]}, {"site": "Ti3", "mean": 4.87, "tensor": [[5.26, -0.32, -0.36], [-0.44, 5.22, -0.55], [0.03, -1.21, 4.12]]}, {"site": "O1", "mean": -2.39, "tensor": [[-2.36, 0.12, 0.8], [0.13, -1.56, -0.29], [0.76, -0.27, -3.25]]}, {"site": "O2", "mean": -2.47, "tensor": [[-1.99, 0.02, 0.18], [-0.08, -3.14, 0.58], [0.17, 0.67, -2.29]]}, {"site": "O3", "mean": -2.47, "tensor": [[-2.3, -0.08, -0.25], [-0.15, -2.66, -0.01], [-0.28, -0.3, -2.44]]}, {"site": "O4", "mean": -2.5, "tensor": [[-3.27, 0.89, 0.22], [0.75, -2.54, -0.06], [0.2, -0.03, -1.7]]}, {"site": "O5", "mean": -2.56, "tensor": [[-2.84, -0.53, -1.1], [-0.33, -2.03, -0.47], [-1.34, -0.38, -2.81]]}, {"site": "O6", "mean": -2.55, "tensor": [[-3.73, 0.47, -0.45], [0.56, -2.48, -0.04], [-0.19, 0.01, -1.45]]}, {"site": "O7", "mean": -2.48, "tensor": [[-2.37, -0.06, 0.54], [-0.04, -2.36, 0.75], [0.57, 0.66, -2.72]]}, {"site": "O8", "mean": -2.46, "tensor": [[-2.28, -0.06, -0.08], [0.01, -2.68, 0.89], [0.04, 0.67, -2.42]]}, {"site": "O9", "mean": -2.39, "tensor": [[-3.33, 0.59, -0.83], [0.57, -2.22, 0.05], [-0.61, 0.2, -1.62]]}, {"site": "O10", "mean": -2.55, "tensor": [[-2.02, -0.49, 0.63], [-0.53, -2.92, 0.76], [0.49, 0.51, -2.71]]}, {"site": "O11", "mean": -2.55, "tensor": [[-1.86, -0.35, 0.07], [-0.43, -3.58, 0.67], [-0.02, 0.87, -2.22]]}, {"site": "O12", "mean": -2.33, "tensor": [[-2.01, 0.02, 0.36], [0.03, -1.56, -0.96], [0.29, -0.82, -3.41]]}]}, "structure": {"cell": {"a": 6.171, "b": 6.386, "c": 12.791, "alpha": 99.35, "beta": 102.93, "gamma": 96.06}, "sites": [["Y", "2i", 0.1067, 0.1364, 0.4063], ["Y", "2i", 0.2251, 0.3956, 0.688], ["Y", "2i", 0.209, 0.402, 0.1808], ["Y", "2i", 0.3724, 0.709, 0.9569], ["Ti", "2i", 0.0625, 0.1518, 0.8946], ["Ti", "2i", 0.3286, 0.646, 0.443], ["Ti", "2i", 0.4981, 0.9738, 0.7155], ["O", "2i", 0.0242, 0.7765, 0.98], ["O", "2i", 0.0941, 0.4077, 0.8447], ["O", "2i", 0.0914, 0.432, 0.3403], ["O", "2i", 0.0922, 0.8064, 0.4581], ["O", "2i", 0.1742, 0.0315, 0.2148], ["O", "2i", 0.2166, 0.0507, 0.6998], ["O", "2i", 0.4136, 0.5376, 0.0901], ["O", "2i", 0.33, 0.4321, 0.5331], ["O", "2i", 0.3303, 0.0649, 0.9311], ["O", "2i", 0.4083, 0.7129, 0.3139], ["O", "2i", 0.4375, 0.7224, 0.7702], ["O", "2i", 0.4847, 0.1384, 0.419]], "relaxed_in": "r²SCAN", "starting_structure": "a guess, made by putting other elements into a known structure and scaling its cell"}, "ground_state": {"method": "r²SCAN", "program": "dft", "energy_above_hull_meV_per_atom": 57, "magnetic_order": "none"}, "notes_on_the_results": {"notes": ["The remaining notes are on the crystal's structure and ground state.", "The crystal's relaxation moved far from the starting structure."]}, "run_times": {"this_property": ["HSE06 single point (38 atoms, 9 k-points): 19 s on 16 vCPUs (AMD EPYC).", "HSE06 DFPT permittivity and Born charges with their ground state (38 atoms, 9 k-points, further k-points of its own for the field's response): 3.2 min on 32 vCPUs (Intel Xeon).", "Together these used 1.8 vCPU-hours."]}}